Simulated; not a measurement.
{"material": "amorphous Ge₅₀Si₁₁S₃₉", "nominal_atomic_percent": {"Ge": 50.0, "S": 39.0, "Si": 11.0}, "how_its_cells_were_made": "A learned potential (a NEP) cooled 6 melts of about 100 atoms (starting temperature 1200 K) at 0.7 K/ps, under 0.3 GPa, and another, PET-MAD, annealed them. VASP, in r²SCAN+rVV10 without spin, then relaxed each glass's atoms and volume at 0 K. The melts were cooled under a load, which was chosen to bring six trial glasses near their measured densities. So fast a quench leaves more disorder than a real glass has, and the composition may really crystallise or unmix.", "cell": "Number 2 of 6. One cell's values scatter about the glass's.", "atoms_in_the_cell": {"Ge": 50, "S": 39, "Si": 11}, "structure": {"method": "A learned potential's quench, last relaxed in r²SCAN+rVV10 by our DFT code.", "cubic_cell_side_angstrom": 13.469, "positions_angstrom": {"Ge": [[1.71, 0.2, 10.25], [0.54, 10.76, 6.01], [4.71, 10.94, 3.19], [10.15, 1.21, 9.22], [3.73, 3.83, 9.48], [5.31, 12.53, 12.68], [0.29, 12.58, 4.43], [0.97, 12.2, 2.07], [4.95, 2.54, 11.12], [13.35, 0.13, 11.96], [4.93, 10.57, 0.63], [1.96, 5.25, 10.75], [13.16, 10.57, 8.3], [3.58, 0.63, 11.84], [2.33, 0.31, 4.99], [12.59, 8.21, 1.32], [2.81, 9.41, 10.75], [9.12, 10.95, 6.26], [0.53, 0.8, 0.79], [0.71, 4.13, 5.78], [8.64, 10.57, 11.73], [3.63, 6.85, 7.51], [5.34, 2.76, 3.51], [2.12, 6.28, 5.65], [4.6, 1.01, 1.9], [13.31, 11.14, 12.04], [4.35, 5.03, 3.17], [7.8, 7.05, 12.99], [5.82, 7.38, 11.4], [6.74, 10.47, 6.99], [6.81, 12.69, 8.39], [10.97, 11.21, 11.19], [2.62, 2.45, 6.06], [2.1, 7.38, 9.46], [2.77, 1.67, 0.43], [5.33, 4.96, 7.86], [0.07, 7.46, 6.14], [3.06, 7.1, 0.56], [2.24, 6.42, 3.13], [1.3, 11.2, 10.03], [5.42, 8.53, 8.11], [10.7, 10.3, 1.22], [6.96, 9.12, 0.77], [2.88, 9.46, 13.28], [0.68, 10.17, 0.7], [5.18, 9.56, 10.36], [2.79, 1.68, 8.45], [13.46, 8.13, 8.49], [3.2, 12.79, 2.95], [6.56, 11.56, 10.71]], "S": [[12.12, 3.86, 11.59], [10.63, 3.1, 4.57], [8.77, 4.74, 11.15], [3.79, 8.93, 3.66], [4.93, 2.55, 5.71], [8.95, 8.38, 11.41], [10.23, 10.41, 3.49], [7.23, 8.96, 3.07], [11.22, 12.58, 1.28], [11.71, 13.36, 4.8], [9.57, 12.49, 8.33], [6.45, 6.65, 9.25], [13.37, 7.19, 12.79], [2.76, 10.36, 6.54], [0.2, 5.45, 2.93], [6.4, 0.34, 0.74], [11.15, 0.09, 11.18], [12.96, 2.34, 2.02], [5.58, 11.78, 5.34], [10.7, 5.37, 0.66], [11.71, 6.97, 9.35], [8.43, 10.89, 0.54], [8.64, 0.09, 3.46], [9.99, 4.41, 7.96], [13.3, 9.13, 4.69], [8.38, 1.84, 6.53], [9.22, 2.29, 13.24], [2.5, 3.91, 0.7], [4.2, 13.15, 8.23], [0.29, 4.52, 8.1], [7.51, 3.3, 3.32], [5.89, 3.64, 12.89], [11.7, 6.22, 5.84], [5.72, 6.18, 4.68], [5.25, 6.52, 1.48], [3.83, 6.12, 12.03], [9.78, 9.31, 7.82], [7.0, 1.83, 10.37], [11.83, 1.57, 7.63]], "Si": [[10.86, 10.83, 8.83], [10.21, 4.04, 12.54], [7.69, 3.06, 11.95], [8.79, 2.0, 4.44], [5.53, 7.73, 3.29], [0.45, 4.1, 1.3], [11.85, 5.48, 7.83], [3.65, 12.28, 6.33], [10.51, 12.5, 3.29], [12.64, 5.22, 13.19], [10.34, 2.75, 6.67]]}}, "density": {"method": "The volume that VASP's r²SCAN+rVV10 gave after the learned potential's quench.", "known_error": "It was about 4% under the measured density in 32 chalcogenide glasses and films.", "g_per_cm3": 3.53}, "thermal_conductivity": {"method": "Calculated by the harmonic theory of Allen and Feldman, in r²SCAN+rVV10 without spin, by our plane-wave PAW DFT code. That relaxed the cell's atoms again at its volume, to 0.003 eV/Å, and found its force constants by perturbation theory, at 300 eV and Γ. They were interpolated to 4×4×4 wavevectors. The long-ranged forces of the Born charges are left out in this cell, and the levels there are smeared by 0.05 eV. A mode's diffusivity sums its couplings to the others by the heat flux, and we gave that sum's delta function a Gaussian's standard deviation of 0.65 meV, which is four spacings of the lower half of the modes. The modes have Bose–Einstein statistics, and the structure is frozen at every temperature. Anharmonicity, the long free paths of sound waves, any electrons' heat and a film's interfaces are left out.", "known_error": "It usually reads low, and it failed its check on changes. For about 35 chalcogenide glasses and films at room temperature, it gave a median of about 0.75 of the measured value, and 0.6 to 1.15 for eight in ten. Most bulk selenides read about 0.7, as did Ge₂Sb₂Te₅, the best-measured film, while one laboratory's films and two Te-rich glasses mostly read high. It followed the changes among bulk Ge–Ga–Se glasses, but among like tellurides it did worse than assuming none. Other temperatures are unchecked, and many such glasses soften or crystallise below 600 K.", "at_300_k_w_per_m_k": 0.261, "along_x_y_and_z_at_300_k_w_per_m_k": [0.273, 0.266, 0.244], "by_temperature_w_per_m_k": {"100 K": 0.215, "150 K": 0.24, "200 K": 0.252, "250 K": 0.258, "300 K": 0.261, "400 K": 0.264, "500 K": 0.266, "600 K": 0.267}, "notes_on_the_results": {"cautions": ["Its response to a field was very uneven, or off by over 10% by the program's estimate, so it was run again without the field."]}}, "run_times": ["r²SCAN+rVV10 relaxation, perturbation theory with a field and Allen–Feldman sums in our DFT code (100 atoms): 675 s on 16 vCPUs (AMD EPYC).", "r²SCAN+rVV10 relaxation, perturbation theory and Allen–Feldman sums in our DFT code (100 atoms): 517 s on 16 vCPUs (AMD EPYC)."]}